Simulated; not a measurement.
{"material": "amorphous SiO₂/largely crystalline HfO₂ with an oxide layer of 75% Be and 25% Th", "family": "dipole layers between amorphous silica and largely crystalline hafnia", "design": {"dopant": "Be", "codopant": "Th", "share": 25}, "added_cations_1e14_per_cm2": {"Be": 5.44, "Th": 1.81}, "method": "Learned potentials made this structure. NEP89 quenched the two films, and PET-MAD relaxed them, and then, with every mass set to 25 u, melted the middle of the stack at 5000 K, held it at 3200 K for 4.5 ps, cooled it to 1400 K in 9 ps and then to 100 K, and relaxed it. r²SCAN at 500 eV (PAW, Γ point, dipole correction) then relaxed it for up to 12 steps, towards 0.12 eV/Å. Atoms tagged 0 stayed where the potentials put them, and those tagged 2 moved as one body. The undoped stacks' and crystalline oxides' values were calculated beforehand in the DFT code, with the same PAW files. A threshold shift is the vacuum step of a blank, which is the same stack with a layer of HfO₂, less this stack's.", "check_against_measurements": "This method missed its check: for six elements, differences between mean shifts were 0.32 V off, where 0.25 was allowed and predicting no change gives 0.44. That supports a large change's direction, and not its size. The other quantities are unchecked. No measured shift was compared for Be. No measured shift was compared for Th.", "limits": "There is no silicon channel, gate metal or fixed charge, and the layer was put at the interface by hand. The potentials have no explicit long-range electrostatics. PET-MAD's energies favour large dipoles more than r²SCAN's do, so it probably exaggerates differences between layers. The slab's free faces can set its gap. The melt's height is fixed by an assumed volume for each oxide, which the added thickness mostly repeats.", "note": "This is one small glass. Its step scatters from glass to glass by 0.6 to 1.2 V, depending on the layer, so only the mean of many is a prediction. A state's shares are as the DFT code divides it among the atoms, and another division would give other shares.", "zero_of_the_shifts": "The blank only adds HfO₂ to HfO₂, which should shift nothing, yet its vacuum step lies 0.26 ± 0.05 V from that of the stack with no layer, for an unknown cause. So the zero of these shifts is unsure by about that much, and those from the blank were mostly more negative than the measured ones. This layer's mean shift is negative from the blank and positive from the stack with no layer, so the calculation doesn't show which way it moves a threshold.", "threshold_shift_of_all_cells_V": {"mean": -0.109, "standard_error": 0.065, "cells": 127, "mean_from_the_stack_with_no_layer": 0.157}, "r2SCAN": {"vacuum_step_hafnia_less_silica_eV": -1.315, "slab_gap_eV": 4.495, "highest_filled_state_shares": {"Si": 0.0, "O": 0.93, "Hf": 0.03, "Th": 0.01, "Be": 0.03}, "lowest_empty_state_shares": {"Si": 0.0, "O": 0.46, "Hf": 0.5, "Th": 0.03, "Be": 0.01}, "threshold_shift_V": -0.226, "largest_force_left_eV_per_angstrom": 0.098, "dopants": {"Be": {"effective_coordination_number": 2.99, "oxygen_bond_angstrom": 1.545, "share_of_its_oxygens_on_Si": 0.47, "share_of_its_oxygens_on_Hf": 0.6}, "Th": {"effective_coordination_number": 5.32, "oxygen_bond_angstrom": 2.329, "share_of_its_oxygens_on_Si": 0.27, "share_of_its_oxygens_on_Hf": 0.73}}, "Si_O_Si_bridges": 41, "oxygens_on_one_Si": 13, "O_O_bonds": 0}, "structure_from_the_learned_potentials": {"cell_angstrom": [10.5, 10.5, 29.0], "elements": "Si O Si O O O O Si Si Si O Si Si O O O O O Si O O O Si Si O O Si O O Si Si O Si O O O O O Si O O Si O O O O O Si Si O O O O Si Si O O O O O O Si Si O O O O Si O Si O O O Hf Hf O Hf Hf O Hf Hf O O O O O O O O O Hf Hf Hf O O O O O O O Hf Hf Hf Hf O O O O Hf O O O Hf O O Hf O O O O O Hf O O O O O Hf O O O O Hf O Hf Hf Hf Hf O O O O O Hf O Th Be O O Be Be O Be O O Th Be O Be O O O", "tags": "111110010000110110011101010101100001001110000101001011000001110010111011222111211211211111222111121211121212111112122212112122121112111112111221111111111111111111", "positions_angstrom": [[6.357, 6.946, 9.898], [8.399, 9.518, 12.287], [1.362, 2.702, 10.599], [2.708, 3.058, 11.482], [7.291, 0.375, 10.237], [4.228, 0.771, 6.328], [3.615, 0.023, 8.682], [10.113, 6.291, 10.416], [8.544, 1.323, 6.444], [1.654, 8.799, 6.948], [7.317, 7.693, 6.425], [6.32, 3.353, 6.48], [7.557, 4.697, 11.184], [7.095, 3.377, 10.364], [10.498, 6.438, 8.869], [6.453, 5.892, 11.124], [8.847, 5.323, 10.494], [3.289, 8.769, 6.779], [4.272, 9.977, 7.297], [6.839, 8.366, 10.458], [0.729, 9.699, 12.269], [8.708, 7.503, 14.034], [1.027, 1.058, 6.159], [5.74, 3.018, 9.537], [3.034, 5.487, 8.345], [4.868, 1.941, 10.421], [7.544, 6.204, 7.068], [9.832, 7.816, 10.956], [8.376, 9.32, 8.308], [3.907, 1.979, 11.756], [7.983, 3.783, 14.204], [3.107, 3.1, 7.454], [0.102, 6.146, 7.289], [7.594, 2.522, 5.895], [7.888, 10.376, 6.028], [0.805, 1.476, 13.594], [9.104, 5.886, 6.761], [1.35, 9.315, 8.49], [1.741, 0.263, 13.013], [9.775, 10.392, 10.218], [0.706, 5.648, 11.328], [2.081, 4.222, 7.989], [1.308, 1.248, 7.765], [0.946, 4.78, 6.982], [2.177, 1.953, 5.381], [0.032, 2.816, 11.467], [8.712, 1.345, 8.088], [6.909, 9.718, 11.32], [7.343, 9.203, 7.028], [6.665, 4.953, 6.487], [4.731, 2.244, 13.121], [1.139, 9.95, 5.901], [8.122, 5.114, 15.194], [3.96, 5.677, 9.665], [8.544, 0.18, 9.212], [5.803, 9.532, 7.42], [6.145, 2.661, 7.958], [0.892, 7.412, 6.64], [7.179, 6.339, 8.646], [7.827, 4.371, 12.72], [1.333, 3.65, 9.301], [9.916, 9.327, 11.421], [2.012, 0.276, 8.876], [4.918, 3.121, 5.643], [3.386, 5.861, 11.187], [10.025, 1.533, 5.799], [1.641, 1.123, 10.181], [8.355, 9.035, 14.055], [4.868, 4.36, 9.559], [3.613, 2.255, 6.154], [4.817, 7.036, 9.42], [5.728, 9.996, 12.306], [2.243, 9.564, 21.77], [9.249, 7.892, 22.9], [0.51, 5.456, 21.292], [0.476, 6.228, 19.251], [9.256, 2.584, 20.729], [9.863, 1.242, 15.4], [9.258, 4.466, 21.798], [4.908, 3.721, 14.627], [5.858, 7.922, 19.186], [7.499, 6.647, 23.028], [8.714, 4.138, 17.709], [7.579, 0.96, 20.466], [5.747, 1.5, 22.475], [0.119, 5.684, 14.88], [7.584, 8.868, 19.559], [2.483, 7.087, 17.304], [2.51, 10.222, 14.31], [8.365, 1.46, 16.683], [3.99, 0.164, 22.307], [7.491, 0.164, 22.319], [5.746, 7.9, 22.894], [5.91, 9.76, 17.948], [4.015, 3.556, 20.229], [2.359, 6.333, 13.315], [2.292, 9.633, 18.066], [4.001, 9.086, 23.61], [5.446, 4.561, 16.551], [9.249, 1.496, 22.491], [2.308, 9.119, 16.013], [0.52, 0.174, 18.62], [4.241, 0.312, 18.497], [4.01, 5.459, 21.291], [4.085, 8.85, 19.517], [2.248, 1.5, 22.472], [7.436, 6.172, 19.296], [2.238, 6.993, 21.094], [7.352, 5.516, 17.256], [3.979, 1.003, 20.472], [0.96, 0.53, 16.483], [8.973, 6.823, 17.29], [2.264, 2.561, 20.66], [5.76, 4.473, 21.787], [9.331, 2.83, 14.08], [0.488, 0.162, 22.318], [5.74, 6.992, 21.088], [3.999, 6.645, 23.031], [9.492, 10.025, 14.579], [0.495, 9.082, 23.619], [2.245, 1.726, 18.677], [7.59, 0.346, 18.478], [7.489, 9.085, 23.619], [0.198, 2.916, 16.616], [2.258, 4.47, 21.789], [0.5, 6.641, 23.037], [7.505, 3.524, 20.297], [7.514, 5.456, 21.29], [0.512, 3.567, 20.239], [3.086, 3.227, 15.167], [6.957, 9.502, 14.649], [5.748, 9.565, 21.758], [2.253, 2.34, 16.699], [9.317, 9.714, 18.02], [3.964, 5.677, 17.439], [9.253, 7.812, 19.103], [5.748, 2.544, 20.649], [2.245, 7.896, 22.899], [2.452, 4.306, 17.491], [3.827, 0.938, 16.585], [0.578, 0.982, 20.508], [9.252, 6.989, 21.092], [9.243, 9.56, 21.773], [2.308, 7.853, 19.218], [1.14, 7.936, 15.138], [0.314, 5.251, 17.108], [9.159, 2.645, 17.543], [6.766, 2.888, 14.704], [9.414, 1.751, 18.822], [9.18, 6.223, 14.651], [3.776, 5.944, 12.829], [4.187, 8.776, 15.542], [1.988, 5.98, 11.878], [5.725, 6.887, 17.478], [4.853, 5.314, 13.612], [4.98, 10.43, 14.434], [1.24, 6.668, 14.33], [3.093, 0.583, 12.127], [10.398, 2.548, 12.915], [5.82, 1.674, 18.748], [3.934, 6.172, 19.343], [0.517, 8.803, 19.577]]}, "structure_after_r2SCAN": {"cell_angstrom": [10.5, 10.5, 29.0], "elements": "Si O Si O O O O Si Si Si O Si Si O O O O O Si O O O Si Si O O Si O O Si Si O Si O O O O O Si O O Si O O O O O Si Si O O O O Si Si O O O O O O Si Si O O O O Si O Si O O O Hf Hf O Hf Hf O Hf Hf O O O O O O O O O Hf Hf Hf O O O O O O O Hf Hf Hf Hf O O O O Hf O O O Hf O O Hf O O O O O Hf O O O O O Hf O O O O Hf O Hf Hf Hf Hf O O O O O Hf O Th Be O O Be Be O Be O O Th Be O Be O O O", "tags": "111110010000110110011101010101100001001110000101001011000001110010111011222111211211211111222111121211121212111112122212112122121112111112111221111111111111111111", "positions_angstrom": [[6.412, 6.877, 9.954], [8.552, 9.46, 12.298], [1.486, 2.686, 10.632], [2.862, 2.984, 11.485], [7.337, 0.318, 10.29], [4.228, 0.771, 6.328], [3.615, 0.023, 8.682], [10.162, 6.283, 10.42], [8.544, 1.323, 6.444], [1.654, 8.799, 6.948], [7.317, 7.693, 6.425], [6.32, 3.353, 6.48], [7.662, 4.605, 11.192], [7.155, 3.333, 10.328], [10.498, 6.438, 8.869], [6.556, 5.803, 11.165], [8.941, 5.257, 10.509], [3.289, 8.769, 6.779], [4.272, 9.977, 7.297], [6.96, 8.277, 10.504], [0.899, 9.587, 12.149], [8.955, 7.311, 13.953], [1.027, 1.058, 6.159], [5.786, 3.002, 9.52], [3.034, 5.487, 8.345], [4.937, 1.868, 10.318], [7.544, 6.204, 7.068], [9.843, 7.81, 10.889], [8.376, 9.32, 8.308], [4.058, 1.886, 11.698], [8.236, 3.535, 14.16], [3.107, 3.1, 7.454], [0.102, 6.146, 7.289], [7.594, 2.522, 5.895], [7.888, 10.376, 6.028], [1.079, 1.283, 13.581], [9.104, 5.886, 6.761], [1.35, 9.315, 8.49], [1.97, 0.057, 12.952], [9.818, 10.397, 10.186], [0.793, 5.731, 11.342], [2.081, 4.222, 7.989], [1.308, 1.248, 7.765], [0.946, 4.78, 6.982], [2.177, 1.953, 5.381], [0.202, 2.811, 11.557], [8.712, 1.345, 8.088], [7.044, 9.624, 11.36], [7.343, 9.203, 7.028], [6.665, 4.953, 6.487], [5.013, 2.161, 12.961], [1.139, 9.95, 5.901], [8.364, 4.885, 15.127], [3.994, 5.644, 9.653], [8.544, 0.18, 9.212], [5.803, 9.532, 7.42], [6.145, 2.661, 7.958], [0.892, 7.412, 6.64], [7.179, 6.339, 8.646], [7.981, 4.154, 12.696], [1.402, 3.649, 9.341], [10.025, 9.305, 11.356], [2.012, 0.276, 8.876], [4.918, 3.121, 5.643], [3.46, 5.76, 11.194], [10.025, 1.533, 5.799], [1.687, 1.107, 10.195], [8.608, 8.85, 14.031], [4.917, 4.343, 9.534], [3.613, 2.255, 6.154], [4.865, 7.006, 9.495], [5.864, 9.861, 12.354], [2.74, 9.224, 21.731], [9.746, 7.553, 22.861], [1.007, 5.116, 21.253], [0.948, 5.917, 19.172], [9.76, 2.252, 20.699], [10.252, 0.996, 15.369], [9.756, 4.127, 21.758], [5.21, 3.518, 14.523], [6.342, 7.608, 19.17], [7.997, 6.308, 22.989], [9.162, 3.87, 17.626], [8.079, 0.638, 20.427], [6.245, 1.161, 22.435], [0.334, 5.425, 14.754], [8.06, 8.548, 19.55], [2.966, 6.832, 17.275], [2.713, 9.861, 14.197], [8.781, 1.201, 16.684], [4.488, -0.175, 22.268], [7.989, -0.175, 22.28], [6.244, 7.561, 22.854], [6.381, 9.447, 17.936], [4.513, 3.219, 20.203], [2.509, 6.298, 13.315], [2.749, 9.347, 18.053], [4.499, 8.747, 23.571], [5.838, 4.285, 16.473], [9.747, 1.157, 22.451], [2.629, 8.848, 15.997], [0.971, -0.131, 18.6], [4.698, -0.025, 18.472], [4.507, 5.12, 21.251], [4.553, 8.524, 19.491], [2.746, 1.161, 22.433], [7.892, 5.851, 19.261], [2.736, 6.654, 21.054], [7.761, 5.223, 17.208], [4.463, 0.665, 20.437], [1.356, 0.246, 16.46], [9.394, 6.53, 17.244], [2.761, 2.234, 20.641], [6.257, 4.133, 21.748], [9.59, 2.61, 14.097], [0.986, -0.177, 22.278], [6.237, 6.653, 21.049], [4.497, 6.306, 22.992], [9.791, 9.798, 14.549], [0.992, 8.743, 23.58], [2.717, 1.443, 18.658], [8.046, 0.052, 18.436], [7.986, 8.746, 23.58], [0.628, 2.658, 16.554], [2.756, 4.131, 21.75], [0.997, 6.302, 22.998], [8.005, 3.195, 20.26], [8.012, 5.117, 21.251], [1.014, 3.242, 20.223], [3.506, 2.762, 15.087], [7.232, 9.321, 14.664], [6.246, 9.226, 21.719], [2.659, 2.058, 16.698], [9.774, 9.41, 18.007], [4.41, 5.418, 17.385], [9.719, 7.504, 19.071], [6.252, 2.212, 20.62], [2.743, 7.556, 22.86], [2.885, 4.052, 17.342], [4.225, 0.607, 16.577], [1.057, 0.661, 20.48], [9.75, 6.65, 21.053], [9.74, 9.22, 21.734], [2.765, 7.543, 19.19], [1.34, 7.588, 15.405], [0.725, 5.032, 16.993], [9.623, 2.381, 17.512], [7.035, 2.604, 14.64], [9.921, 1.475, 18.777], [9.405, 5.998, 14.558], [3.88, 5.789, 12.825], [4.484, 8.531, 15.469], [2.091, 5.997, 11.883], [6.178, 6.604, 17.447], [4.948, 5.176, 13.641], [5.246, 10.272, 14.478], [1.404, 6.501, 14.349], [3.27, 0.487, 12.07], [10.66, 2.39, 12.966], [6.289, 1.355, 18.715], [4.404, 5.82, 19.302], [0.982, 8.495, 19.555]]}, "run_times": ["melt and quench of 2 cells with the learned potential PET-MAD, 64 runs (162 atoms): 2,350 to 7,315 s each on 4 vCPUs (AMD EPYC, Intel Xeon).", "r²SCAN relaxation, 128 runs (162 atoms): 141 to 1,270 s each on 16 vCPUs (AMD EPYC, Intel Xeon).", "HSE06 single point, 4 runs (162 atoms): 645 to 1,052 s each on 16 vCPUs (AMD EPYC, Intel Xeon)."]}